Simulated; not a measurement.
{"formula": "BiFeO3", "space_group": "R3m", "property": "lattice thermal conductivity", "of": {"temperature_K": 300}, "method": {"name": "harmonic phonons by finite displacements in r²SCAN+U", "program": "Our DFT code for the forces and phonopy 4.13 for the interpolation, with our own scripts for the force constants and sums", "known_error": "In our tests of r²SCAN, 11 of 136 crystals with a measured structure had an imaginary mode, and in 7 crystals whose lowest mode was at 20i to 73i cm⁻¹, VASP's lay within 9 cm⁻¹ of it."}, "notes": ["Wavevectors q are in the reciprocal axes of the conventional cell.", "The vibrations are calculated without spin–orbit coupling, which can shift them with such heavy atoms.", "The remaining notes are on the crystal's structure and ground state.", "A real form can lie above another if it is made at high pressure or temperature. DFT can also misrank two forms, as r²SCAN puts rutile above anatase, and hcp Co above bcc.", "In our tests on oxides, the gap in r²SCAN with a U missed measured ones by 0.5 eV on average, and was about as often too wide as too narrow.", "r²SCAN+U can choose the wrong magnetic order, or give one to a crystal that really has none."], "caution": "Some of these results are doubtful; see the notes after them.", "values": {"conductivity_W_per_m_K": null}, "structure": {"cell": {"a": 5.625, "c": 7.113}, "sites": [["Bi", "3a", 0, 0, 0], ["Fe", "3a", 0, 0, 0.4245], ["O", "9b", 0.1575, 0.8425, 0.2181]], "relaxed_in": "r²SCAN+U (U = 2.5 eV on Fe)", "starting_structure": "a calculated one from the Materials Project"}, "ground_state": {"method": "r²SCAN+U", "program": "our DFT code", "energy_above_hull_meV_per_atom": 23, "magnetic_order": "antiferromagnetic"}, "notes_on_the_results": {"notes": ["No conductivity was calculated, since the Boltzmann equation needs every phonon to be real.", "There are imaginary modes at 2 of the 6 wavevectors that were calculated. The lowest calculated mode is 120i cm⁻¹ at q = (0, 0, 3/2). It has 100% of its kinetic energy on O, and moves the atoms mostly perpendicular to c. O moves furthest. So the crystal would distort at 0 K, unless zero-point motion prevents it. Heat can make such a structure stable, which harmonic phonons can't show.", "The remaining notes are on the crystal's structure and ground state.", "Another structure of this formula, a measured one (COD 2102909) in space group R3c, lies 20 meV per atom below the crystal."]}, "run_times": {"this_property": ["Our DFT code, r²SCAN+U single point (10 atoms, 128 k-points, spin-polarised): 11 s on 4 vCPUs (AMD EPYC).", "Our DFT code, r²SCAN+U single point, 43 runs (spin-polarised): from 8 s (10 atoms, 128 k-points) to 32 s (20 atoms, 64 k-points) on 16 vCPUs, summing to 10 min.", "Our DFT code, PBEsol+U single point, 2 runs (10 atoms, spin-polarised): 8 s (4×4×4 k-mesh) and 18 s (7×7×7 k-mesh) on 4 vCPUs (Intel Xeon).", "Our DFT code, PBEsol+U relaxation (10 atoms, 4×4×4 k-mesh, spin-polarised, 6 steps): 12 s on 4 vCPUs (Intel Xeon).", "Our DFT code, PBEsol+U single point with band energies, 2 runs (10 atoms, 7×7×7 k-mesh, spin-polarised): 15 s (bands at 17 k-points) and 23 s (bands at 61 k-points) on 4 vCPUs (Intel Xeon).", "Our DFT code, PBEsol+U DFPT permittivity and Born charges with their ground state (10 atoms, 5×5×5 k-mesh, 6×6×6 k-mesh for the field's response in a reduced basis, spin-polarised): 1.8 min on 16 vCPUs (AMD EPYC).", "phonopy, phonon spectrum and thermal properties from given force constants (5 atoms): 1 s on 4 vCPUs (AMD EPYC).", "phonopy, phonon density of states from given force constants (5 atoms): 1 s on 4 vCPUs (AMD EPYC).", "Together these used 3.4 vCPU-hours."]}}